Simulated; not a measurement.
{"formula": "YZnB5O10", "space_group": "P2_1/c", "property": "refractive index and optical absorption", "method": {"name": "r²SCAN by independent particles, moved to HSE06's gap, without excitons, local fields, phonons or spin–orbit coupling", "program": "dft", "known_error": "In our tests on 54 crystals with direct gaps over 1.2 eV, it missed the refractive index measured below the gap by 3% on average, while Abbe numbers were about a quarter too high, and absorption near the edge was often only half the measured."}, "notes": ["The onsets share the error of HSE06's gap. In our tests on 19 crystals other than halides to which it gave over 6 eV, HSE06 missed the measured gap, mostly an edge of absorption, by 0.65 eV on average, and was usually too narrow.", "The remaining notes are on the crystal's structure and ground state.", "The gap in r²SCAN is typically 20 to 30% too narrow, by our tests."], "values": {"refractive_index_at_long_wavelengths": 1.73, "electronic_permittivity": 3.0, "refractive_index_at_589_nm": 1.75, "refractive_index_at_589_nm_by_polarisation": {"at 11° from a": 1.73, "along b": 1.75, "at 51° from c": 1.76}, "birefringence_at_long_wavelengths": 0.032, "birefringence_at_589_nm": 0.033, "abbe_number": 78, "onset_of_direct_absorption_at_1_per_μm_eV": 7.75, "onset_above_band_gap_eV": 0.48, "onset_of_direct_absorption_at_10_per_μm_eV": 8.2, "direct_absorption_at_589_nm_per_μm": 0, "efficiency_of_an_ideal_solar_cell_0.5_μm_thick_by_direct_absorption_percent": 0.0}, "structure": {"cell": {"a": 8.54, "b": 7.599, "c": 12.257, "beta": 130.39}, "sites": [["Y", "4e", 0.056, 0.1824, 0.2408], ["Zn", "4e", 0.4789, 0.5908, 0.8728], ["B", "4e", 0.085, 0.6756, 0.6034], ["B", "4e", 0.151, 0.6027, 0.9906], ["B", "4e", 0.28, 0.0315, 0.0573], ["B", "4e", 0.3366, 0.5734, 0.254], ["B", "4e", 0.4768, 0.1878, 0.9119], ["O", "4e", 0.0248, 0.732, 0.9769], ["O", "4e", 0.0967, 0.1086, 0.9212], ["O", "4e", 0.116, 0.5565, 0.871], ["O", "4e", 0.1865, 0.7021, 0.2249], ["O", "4e", 0.2349, 0.5308, 0.6506], ["O", "4e", 0.3056, 0.532, 0.1219], ["O", "4e", 0.3118, 0.0927, 0.801], ["O", "4e", 0.3286, 0.6249, 0.5094], ["O", "4e", 0.4225, 0.1521, 0.4303], ["O", "4e", 0.4577, 0.1483, 0.1396]], "relaxed_in": "r²SCAN", "starting_structure": "a calculated one from the Open Quantum Materials Database"}, "ground_state": {"method": "r²SCAN", "program": "dft", "energy_above_hull_meV_per_atom": 0, "magnetic_order": "none"}, "notes_on_the_results": {"notes": ["Every transition is moved up by 1.31 eV, which makes the least direct gap 7.34 eV, as in HSE06. The band gap in HSE06 is 7.27 eV, and without phonons nothing is absorbed between the two.", "The transition across r²SCAN's least direct gap, at Γ, is forbidden or nearly so: its Kane energy 2|p|²/m is under 0.01 eV. The first transition at that point whose mean Kane energy is 1 eV or more lies 0.88 eV higher.", "Direct absorption that is under 1 per μm, but can still matter in a thick piece, begins at the least direct gap of 7.34 eV.", "Some polarisation reaches 1 per μm at 7.65 eV, and at 7.84 eV all of them do, a spread of 0.19 eV. The first polarisation lies at 10° from c and the last perpendicular to the bc plane, 83° apart.", "Up to 14 eV, the mean ε₂, smoothed by 0.1 eV, has a peak of 3.5 at 10.7 eV."]}, "run_times": {"this_property": ["HSE06 single point with band energies (68 atoms, 12 k-points, bands at 7 k-points): 85 s on 16 vCPUs (Intel Xeon).", "r²SCAN single point with independent-particle optics (68 atoms, 36 k-points, 18-point k-mesh for the optics, 379 bands, k·p interpolation between the k-points): 67 s on 16 vCPUs (AMD EPYC).", "r²SCAN single point with independent-particle optics (68 atoms, 36 k-points, 1 k-point for the optics, 134 empty bands): 41 s on 16 vCPUs (AMD EPYC).", "Together these used 51 vCPU-minutes."]}}